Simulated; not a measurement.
{"formula": "KNaS2O7", "space_group": "P-1", "property": "refractive index and optical absorption", "method": {"name": "r²SCAN by independent particles, moved to HSE06's gap, without excitons, local fields, phonons or spin–orbit coupling", "program": "dft", "known_error": "In our tests on 54 crystals with direct gaps over 1.2 eV, it missed the refractive index measured below the gap by 3% on average, while Abbe numbers were about a quarter too high, and absorption near the edge was often only half the measured."}, "notes": ["The onsets share the error of HSE06's gap. In our tests on 19 crystals other than halides to which it gave over 6 eV, HSE06 missed the measured gap, mostly an edge of absorption, by 0.65 eV on average, and was usually too narrow.", "The remaining notes are on the crystal's structure and ground state.", "The gap in r²SCAN is typically 20 to 30% too narrow, by our tests."], "structure": {"cell": {"a": 5.887, "b": 7.161, "c": 7.41, "alpha": 100.98, "beta": 90.63, "gamma": 95.45}, "sites": [["K", "2i", 0.2179, 0.2778, 0.4333], ["Na", "2i", 0.1952, 0.1516, 0.9003], ["S", "2i", 0.2808, 0.671, 0.9039], ["S", "2i", 0.2982, 0.7787, 0.3067], ["O", "2i", 0.1087, 0.8953, 0.3085], ["O", "2i", 0.1073, 0.8019, 0.8943], ["O", "2i", 0.2266, 0.4815, 0.7964], ["O", "2i", 0.2804, 0.6544, 0.4394], ["O", "2i", 0.2682, 0.6217, 0.1126], ["O", "2i", 0.4804, 0.1154, 0.6952], ["O", "2i", 0.4898, 0.2436, 0.1134]], "relaxed_in": "r²SCAN", "starting_structure": "a calculated one from the Materials Project"}, "values": {"refractive_index_at_long_wavelengths": 1.55, "electronic_permittivity": 2.39, "refractive_index_at_589_nm": 1.56, "birefringence_at_long_wavelengths": 0.006, "birefringence_at_589_nm": 0.006, "abbe_number": 81, "onset_of_direct_absorption_at_1_per_μm_eV": 8.6, "onset_above_band_gap_eV": 1.09, "onset_of_direct_absorption_at_10_per_μm_eV": 9.25, "direct_absorption_at_589_nm_per_μm": 0, "efficiency_of_an_ideal_solar_cell_0.5_μm_thick_by_direct_absorption_percent": 0.0}, "ground_state": {"method": "r²SCAN", "program": "dft", "energy_above_hull_meV_per_atom": 0, "magnetic_order": "none"}, "notes_on_the_results": {"notes": ["Every transition is moved up by 1.23 eV, which makes the least direct gap 7.57 eV, as in HSE06. The band gap in HSE06 is 7.51 eV, and without phonons nothing is absorbed between the two.", "The transition across r²SCAN's least direct gap, at Γ, is forbidden or nearly so: its Kane energy 2|p|²/m is under 0.01 eV. The first transition at that point whose mean Kane energy is 1 eV or more lies 1.68 eV higher.", "Direct absorption that is under 1 per μm, but can still matter in a thick piece, begins at the least direct gap of 7.57 eV.", "Some polarisation reaches 1 per μm at 8.53 eV, and at 8.71 eV all of them do, a spread of 0.18 eV. The first polarisation lies at 42° from b and the last at 35° from b, 77° apart.", "Up to 15 eV, the mean ε₂, smoothed, has peaks of 2.3 at 9.9 eV and 3.6 at 11.4 eV."]}, "run_times": {"this_property": ["HSE06 single point with band energies (22 atoms, 24 k-points, bands at 4 k-points): 23 s on 16 vCPUs (AMD EPYC).", "r²SCAN single point with independent-particle optics, 2 runs (22 atoms, 60 k-points): 12 s (1 k-point for the optics, 46 empty bands) and 3.0 min (71 empty bands) on 16 vCPUs (AMD EPYC).", "Together these used 57 vCPU-minutes."]}}